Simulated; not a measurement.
{"formula": "VMoCr2", "space_group": "Fm-3m", "property": "orbital make-up of the electronic states", "method": {"name": "r²SCAN, with Löwdin's projections of the states", "program": "our DFT code", "known_error": "In our tests on 61 crystals, our DFT code and VASP agreed within 0.05 eV on a centre and 1 point on a share nine times in ten, but another choice of orbitals often changes a share by 10 to 60% of itself, and typically moves a centre by 0.1 eV, or by 0.3 for an early metal's d and 0.7 for a metal's p."}, "notes": ["Our DFT code projects the states on free atoms' orbitals, made orthogonal by Löwdin's method, and our own script averages over energy, so counts and shares are approximate.", "A shell's centre is the mean energy of the middle 80% of its filled states, over all its element's atoms, and its marks are the means around their 10% and 90% points. Its count includes its share of the bonds, so a formally empty shell has one too.", "Energies are from the Fermi level, and states are counted down to −17 eV. A shell may have gaps between its marks, so its centre is a mean and needn't be a level. Weight in a distant band can pull a mark far out, and the centre too.", "Densities of states are of both spins, and are converged to about 5%, except beside narrow peaks and in dips. Those at the Fermi level are averaged over about 0.1 eV, so beside a steep edge they take in its tail.", "The rest of the states lies in shells that aren't named, such as most elements' outer s, or in no orbital, as between the atoms. Most metals' empty p shells aren't projected on, so their neighbours' counts and shares take in part of that weight.", "The remaining notes are on the crystal's structure and ground state.", "r²SCAN puts the magnetic metals Cr, Fe and Co too low in energy beside many of their compounds, so one that has been made can seem unstable, most of all where that element is among its competing phases.", "r²SCAN can give a metal moments that are too large, or that the real one lacks, and can choose the wrong order."], "values": {"filled_shells": {"V 3d": {"electrons_per_atom": 3.8, "centre_eV": -1.62, "lower_mark_eV": -3.5, "upper_mark_eV": -0.4}, "Mo 4d": {"electrons_per_atom": 5.3, "centre_eV": -2.55, "lower_mark_eV": -4.0, "upper_mark_eV": -0.9}, "Cr 3d": {"electrons_per_atom": 5.2, "centre_eV": -1.78, "lower_mark_eV": -3.5, "upper_mark_eV": -0.5}}, "states_at_the_fermi_level_per_eV_per_atom": 0.44, "mean_states_per_eV_per_atom_in_ranges_from_the_fermi_level": {"−1.5 to 0 eV": 1.46, "−0.3 to 0 eV": 0.73, "0 to 0.3 eV": 0.36, "0 to 1.5 eV": 0.51}, "shares_at_the_fermi_level_percent": {"Cr 3d": 40, "V 3d": 21, "Mo 4d": 17, "the rest": 22}, "states_at_the_fermi_level_per_eV_per_atom_of_its_element": {"V 3d": 0.36, "Mo 4d": 0.3, "Cr 3d": 0.35}}, "structure": {"cell": {"a": 5.959}, "sites": [["V", "4a", 0, 0, 0], ["Mo", "4b", 0.5, 0.5, 0.5], ["Cr", "8c", 0.25, 0.25, 0.25]], "relaxed_in": "r²SCAN", "starting_structure": "a calculated one from the Alexandria database"}, "ground_state": {"method": "r²SCAN", "program": "our DFT code", "energy_above_hull_meV_per_atom": 115, "magnetic_order": "ferrimagnetic"}, "notes_on_the_results": {"notes": ["Within 1.5 eV of the Fermi level the density of states, per eV and atom and averaged over about 0.1 eV, is highest (2.00) at −1.05 eV. It stays above half of that from −2.58 to −0.23 eV, which reaches beyond those 1.5 eV. Within 1.5 eV of the Fermi level it is lowest (0.32) at +0.95 eV."]}, "run_times": {"this_property": ["Our DFT code, r²SCAN single point with density of states (4 atoms, 10×10×10 k-mesh, 19×19×19 k-mesh for the density of states, spin-polarised): 35 s on 4 vCPUs (Intel Xeon)."]}}